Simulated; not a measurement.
{"formula": "SrMoO3", "space_group": "P4/mmm", "property": "thermal expansion", "method": {"name": "harmonic phonons by finite displacements in r²SCAN+U", "program": "Our DFT code for the forces and phonopy 4.13 for the interpolation, with our own scripts for the force constants and sums", "known_error": "In our tests of r²SCAN, 11 of 136 crystals with a measured structure had an imaginary mode, and in 7 crystals whose lowest mode was at 20i to 73i cm⁻¹, VASP's lay within 9 cm⁻¹ of it."}, "notes": ["Those differ slightly, which adds to the error of any difference between the runs, and can by itself fail a check.", "The electrons are smeared by 0.15 eV, which weakens any anomaly that comes from the Fermi surface.", "r²SCAN can invent an imaginary mode in a magnetic metal: in our test it gave a stable ferromagnet (hcp Co) a large one, in two programs.", "The k-points can move a metal's low modes far: in our tests a denser mesh raised one by half in one metal, and made a large imaginary one real in another.", "The spectrum is that of this magnetic state, and weak moments that the real metal lacks could hide an instability.", "The remaining notes are on the crystal's structure and ground state.", "r²SCAN+U can choose the wrong magnetic order, or give one to a crystal that really has none.", "With a U, an order of the d orbitals can distort a crystal far more than it really does."], "caution": "Some of these results are doubtful; see the notes after them.", "structure": {"cell": {"a": 4.065, "c": 3.902}, "sites": [["Sr", "1a", 0, 0, 0], ["Mo", "1d", 0.5, 0.5, 0.5], ["O", "1c", 0.5, 0.5, 0], ["O", "2e", 0, 0.5, 0.5]], "relaxed_in": "r²SCAN+U (U = 2.7 eV on Mo)", "starting_structure": "a calculated one from the Materials Project"}, "values": {"mean_linear_expansion_at_300_K_1e-6_per_K": null}, "ground_state": {"method": "r²SCAN+U", "program": "our DFT code", "energy_above_hull_meV_per_atom": 30, "magnetic_order": "antiferromagnetic"}, "notes_on_the_results": {"notes": ["No expansion was calculated, since the quasi-harmonic approximation needs every phonon to be real.", "The imaginary modes weren't calculated again with more k-points, although too few can make one where the bands are steep.", "There are imaginary modes at 4 of the 6 wavevectors that were calculated. The lowest calculated mode is 1645i cm⁻¹ at A. It has 100% of its kinetic energy on O. O moves furthest. So the crystal, as calculated, would distort at 0 K. But the noise in the force constants is put at 0.70 eV/Å², far above the usual. With a Hubbard U that can mean that the slightest shifts rearrange the electrons, so that the forces aren't proportional to them. The size of that frequency then means little.", "With a Hubbard U, so large an imaginary mode, beside unusually noisy force constants, probably means that the electrons' calculated state is itself unstable, or nearly so, to an order of charges or orbitals that its cell or symmetry leaves out. It then doesn't show that the real crystal distorts. So none of its frequencies counts as a value.", "Its d or f orbitals are ordered, and how its modes split depends on which of their states the search found.", "The remaining notes are on the crystal's structure and ground state.", "The crystal's relaxation began in space group Pm-3m with 5 atoms in the primitive cell, and didn't keep that symmetry.", "The crystal lies 30 meV per atom above another structure of this formula, one from the Materials Project in space group P-1.", "The crystal comes out as a metal with its U, which suits insulators: a U favours moments, and an order of charges or orbitals that would open a gap can be missed."]}, "run_times": {"this_property": ["Our DFT code, r²SCAN+U single point, 14 runs (spin-polarised): from 10 s (10 atoms, 720 k-points) to 63 s (20 atoms, 360 k-points) on 16 vCPUs (AMD EPYC), summing to 9.1 min.", "Our DFT code, r²SCAN+U single point, 7 runs (20 atoms, 360 k-points, spin-polarised): 1.9 to 8.3 min each on 16 vCPUs (AMD EPYC), summing to 29 min.", "phonopy, phonon spectrum and thermal properties from given force constants (5 atoms): 2 s on 4 vCPUs (AMD EPYC).", "phonopy, phonon density of states from given force constants (5 atoms): 2 s on 4 vCPUs (AMD EPYC).", "Together these used 10 vCPU-hours."]}}